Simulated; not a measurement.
{"formula": "La2Pd2Zn3", "space_group": "C2/m", "property": "electric field gradients and quadrupole couplings", "method": {"name": "r²SCAN", "program": "our DFT code", "known_error": "In our tests on 74 crystals, 83 quadrupole couplings of various elements lay typically 10% from the measured ones, and within 25% four times in five, though small ones can be far off."}, "notes": ["The gradients are for atoms at rest. Vzz is the tensor's principal value of largest size. A coupling is the size of eQVzz/h, for the isotope's tabulated quadrupole moment Q (Stone, IAEA, INDC(NDS)-0833, 2021). A site's number counts its element's sites in the structure's order.", "The gradient at Pd is what is left of large parts that cancel. In our repeats of gradients over 0.3 × 10²¹ V/m² that passed our other checks, our DFT code's and VASP's sizes differed by over a quarter at 3 of 36 sites of Pd and 12 of 55 of Pt."], "caution": "Some of these results are doubtful; see the notes after them.", "values": {"sites": {"La": {"Vzz_1e21_V_per_m2": -7.64, "asymmetry": 0.76, "Vzz_axis": "along its bonds to Pd and Zn", "isotope": "139La", "quadrupole_coupling_size_MHz": 38.1, "highest_NQR_line_MHz": 7.66}, "Pd": {"Vzz_1e21_V_per_m2": 14.1, "asymmetry": 0.43, "isotope": "105Pd", "quadrupole_coupling_size_MHz": 225, "highest_NQR_line_MHz": 65.3}, "Zn1": {"Vzz_1e21_V_per_m2": 6.87, "asymmetry": 0.51, "isotope": "67Zn", "quadrupole_coupling_size_MHz": 20.3, "highest_NQR_line_MHz": 5.81}, "Zn2": {"Vzz_1e21_V_per_m2": 2.88, "asymmetry": 0.95, "isotope": "67Zn", "quadrupole_coupling_size_MHz": 8.49, "highest_NQR_line_MHz": 2.26}}}, "structure": {"cell": {"a": 10.3, "b": 4.208, "c": 7.407, "beta": 114.68}, "sites": [["La", "4i", 0.3597, 0, 0.2408], ["Pd", "4i", 0.3678, 0, 0.795], ["Zn", "2a", 0, 0, 0], ["Zn", "4i", 0.1402, 0, 0.4353]], "relaxed_in": "r²SCAN", "starting_structure": "a calculated one from the Alexandria database"}, "ground_state": {"method": "r²SCAN", "program": "our DFT code", "energy_above_hull_meV_per_atom": 31, "magnetic_order": "none"}, "notes_on_the_results": {"notes": ["At Pd, Zn1 and Zn2, a coarser mesh of k-points may change the gradient by up to a quarter, or by 0.04 × 10²¹ V/m² where it is small.", "Where the asymmetry is near 1, Vzz's sign and axis say little."]}, "run_times": {"this_property": ["Our DFT code, r²SCAN single point with electric field gradients, 2 runs (7 atoms): 23 s (1,323 k-points) and 33 s (2,800 k-points) on 16 vCPUs (AMD EPYC)."]}}